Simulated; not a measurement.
{"formula": "NbNi14Sn", "space_group": "P4/mmm", "property": "plasma frequency and Fermi velocity", "method": {"name": "r²SCAN", "program": "The DFT code and BoltzTraP2 26.3.1", "known_error": "In our tests on 28 metals, its plasma frequencies missed the measured ones by 13% in the median and were mostly too high, most of all in the magnets Fe and FeSn, at 1.7 and 2.6 times the measured."}, "notes": ["BoltzTraP2 interpolated the bands from 3481 irreducible k-points. The sums over the Fermi surface are at 300 K, without spin–orbit coupling. The plasma frequency is Drude's, unscreened. All electrons are taken to have one mean free path λ, which isn't calculated. Correlations that make electrons heavier are left out.", "These are the figures of the magnetic order that is given, and can change much with that order.", "The remaining notes are on the crystal's structure and ground state.", "r²SCAN can give a metal moments that are too large, or that the real one lacks, and can choose the wrong order."], "caution": "The crystal's structure or ground state is in some doubt; see the notes after the results.", "structure": {"cell": {"a": 5.082, "c": 7.086}, "sites": [["Nb", "1a", 0, 0, 0], ["Ni", "1b", 0, 0, 0.5], ["Ni", "1d", 0.5, 0.5, 0.5], ["Ni", "2e", 0, 0.5, 0.5], ["Ni", "2f", 0, 0.5, 0], ["Ni", "8r", 0.2474, 0.2474, 0.2633], ["Sn", "1c", 0.5, 0.5, 0]], "relaxed_in": "r²SCAN", "starting_structure": "a calculated one from the Alexandria database"}, "values": {"plasma_frequency_eV": 2.69, "rms_fermi_velocity_1e5_m_per_s": 1.92, "resistivity_times_mean_free_path_1e-16_ohm_m2": 16.2, "lowest_plasma_frequency_eV": 2.45, "highest_plasma_frequency_eV": 2.8, "resistivity_times_mean_free_path_along_best_axis_1e-16_ohm_m2": 15.5, "resistivity_times_mean_free_path_along_worst_axis_1e-16_ohm_m2": 18.0, "spin_polarisation_of_current_percent": 28}, "ground_state": {"method": "r²SCAN", "program": "dft", "energy_above_hull_meV_per_atom": 53, "magnetic_order": "ferromagnetic", "kind_of_order_is_decided_in_this_method": false}, "notes_on_the_results": {"notes": ["The plasma frequency is 2.80 eV in the ab plane and 2.45 along c, with a root mean square of 2.69.", "The resistivity times λ is 15.5 × 10⁻¹⁶ Ω m² in the ab plane and 18.0 along c, with a harmonic mean of 16.2.", "The mean plasma frequency is 2.15 eV for the majority spin and 1.62 eV for the minority spin, which add in squares. In these sums the two spins have 0.18 and 0.68 states per eV and atom, with root-mean-square velocities of 3.40 and 1.29 × 10⁵ m/s. With one relaxation time, the current's spin polarisation is 28%, in favour of the majority spin.", "The remaining notes are on the crystal's structure and ground state.", "The magnetic order is undecided, since the lowest states are too close to rank with confidence.", "In its magnetic order, a distortion shifts atoms by up to 0.01 Å, which is averaged out in the structure that is given."]}, "run_times": {"this_property": ["r²SCAN single point with band energies, 30 runs (16 atoms, 1,176 k-points, spin-polarised): from 60 s to 2.7 min (both of those: bands at 268 k-points) on 16 vCPUs, summing to 60 min.", "BoltzTraP2, band interpolation and Boltzmann transport, 4 runs (16 atoms): from 5 s (24 bands, 80 irreducible k-points) to 14 s (25 bands, 1,267 irreducible k-points) on 4 vCPUs (AMD EPYC), summing to 31 s.", "BoltzTraP2, band interpolation and Boltzmann transport (16 atoms, 25 bands, 3,481 irreducible k-points): 50 s on 32 vCPUs (AMD EPYC).", "Together these used 17 vCPU-hours."]}}